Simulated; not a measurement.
{"formula": "HgCd3Te4", "space_group": "P-4m2", "property": "point defect", "of": {"defect": "Te on Cd's site", "site": ["Cd", "2f", 0.5, 0.5, 0.2501]}, "method": {"name": "r²SCAN+rVV10 supercell at one k-point, searched from several starting structures in PBEsol, corrected for its size, and set against HSE06's band edges", "program": "VASP 6.6.1, with our DFT code for the band edges and the permittivity, and pydefect 0.10.1 for the correction", "known_error": "This sort of defect wasn't checked systematically, but donors' levels deeper than 0.1 eV were 0.4 eV from measured ones on average, and anion vacancies' 0.6 eV; formation energies were 0.5 eV off for Schottky and Frenkel pairs, nearly all in halides, and a like calculation of neutral oxygen vacancies was 0.8 eV off."}, "notes": ["Charges from +4 to −2 were calculated, in a supercell of 48 atoms whose images lie 10.3 Å apart. There, at one mean-value k-point, away from Γ, VASP relaxed 28 defect structures with PBEsol, and then, with r²SCAN+rVV10, the best at each charge that the defect held. A relaxation stops, often at its first step in the second functional, once it is predicted to gain under 4 meV more in the first or 8 meV in the second, and that gain is counted. One that runs out of steps may have up to 50 meV left. The size correction (after Kumagai and Oba) uses a static permittivity of 12.3 to 13.4 by axis. Of two sites it is on the one that is lowest at a charge of +4, by 0.07 eV in PBEsol. Its other charges were started only there, and on another site its levels may differ.", "The remaining notes are on the crystal's structure and ground state.", "The ground state's two gaps alone don't show whether spin–orbit coupling has inverted the bands.", "Without spin–orbit coupling, a narrow gap in r²SCAN+rVV10 of a compound of Sb, Te, Hg or Tl can be too wide as well as too narrow.", "With spin–orbit coupling a gap in r²SCAN+rVV10 is usually too narrow, unless the bands are inverted, so it needn't be nearer the real one than the gap without."], "caution": "Some of these results are doubtful; see the notes after them.", "values": {"host_band_gap_eV": 1.11, "stable_charges": [2, 1, 0, -2], "further_charges_may_be_stable": true, "transition_levels": [{"charges": "+2/+1", "above_valence_band_eV": 0.2, "below_conduction_band_eV": 0.92}, {"charges": "+1/0", "above_valence_band_eV": 0.33, "below_conduction_band_eV": 0.79}, {"charges": "0/-2", "above_valence_band_eV": 0.97, "below_conduction_band_eV": 0.15}], "formation_energy_with_fermi_level_at_valence_band_top_eV": {"+2": 0.65, "+1": 0.85, "0": 1.17, "-1": 2.21, "-2": 3.11}, "formation_energy_with_fermi_level_in_mid_gap_eV": 1.17, "growth_for_these_energies": {"favours_the_defect": "most", "chemical_potentials_from_elements_at_0_K_eV": {"Te": 0.0, "Cd": -1.03}, "in_equilibrium_with": ["elemental Te", "solid HgTe from the Materials Project"]}, "opposite_growth": {"chemical_potentials_from_elements_at_0_K_eV": {"Te": -0.32, "Cd": -0.71}, "in_equilibrium_with": ["elemental Hg", "solid CdTe from the Materials Project"], "adds_to_formation_energy_eV": 0.65}, "unpaired_electrons": {"+2": 0, "+1": 1, "0": 0, "-2": 0}, "capture_of_a_carrier": {"charge_before": 1, "captures": "electron", "zero_phonon_line_eV": 0.79, "relaxation_energy_eV": 0.43, "mean_phonon_energy_meV": 12, "huang_rhys_factor": 34.5, "classical_barrier_to_nonradiative_capture_eV": 0.08, "emission_peak_if_radiative_eV": 0.36, "emission_width_at_300_K_eV": 0.35}}, "structure": {"cell": {"a": 4.611, "c": 13.03}, "sites": [["Hg", "1a", 0, 0, 0], ["Cd", "1d", 0, 0, 0.5], ["Cd", "2f", 0.5, 0.5, 0.2501], ["Te", "2g", 0, 0.5, 0.1256], ["Te", "2g", 0, 0.5, 0.625]], "relaxed_in": "r²SCAN+rVV10", "starting_structure": "a calculated one from the Alexandria database"}, "ground_state": {"method": "r²SCAN+rVV10", "program": "our DFT code", "energy_above_hull_meV_per_atom": 3, "magnetic_order": "none"}, "notes_on_the_results": {"notes": ["Aligned by the mean electrostatic potential, HSE06's valence-band top lies 0.22 eV below r²SCAN+rVV10's, and its conduction-band bottom 0.20 eV above r²SCAN+rVV10's, whose gap is 0.70 eV with the supercell's settings. These values leave out spin–orbit coupling, which narrows the ground state's gap by 0.25 eV. Unless it is said below, a deep level stays put while those edges move, so its depth changes by that edge's shift.", "The level (0/−2) takes more than one electron at once, but there the charge −1 lies 0.07 eV higher, so near that a negative U isn't shown.", "At a charge of +2, it has 4 Te at 2.87 to 3.04 Å, where Cd had 4 Te at 2.82 Å. At a charge of +1, with one unpaired electron and 82% of the atoms' spin on two Te, it has 4 Te at 2.86 to 3.35 Å, where Cd had 4 Te at 2.82 Å, and lies 0.7 Å off the site. At a charge of 0, it has 3 Te at 2.87 to 2.97 Å, where Cd had 4 Te at 2.82 Å (of which 1 Te is now 3.65 Å away), and lies 1.1 Å off the site. At a charge of −2, it has 2 Cd at 2.92 Å and 2 Te at 2.94 to 3.09 Å, where Cd had 4 Te at 2.82 Å (of which 2 Te are now 3.76 Å away), and lies 1.9 Å off the site, and one Te atom has moved 1.5 Å away from the defect's site.", "These energies put the crystal 3 meV per atom above its competing phases of other formulas, which is within the functional's error, so it is taken as level with them, which narrows the chemical potentials' range or fixes them.", "At a charge of +1 the defect can capture an electron from the conduction-band bottom, which frees 0.79 eV. The atoms then move, by 6.6 amu^½ Å in mass-weighted distance, and give 0.43 eV to phonons, so the emission peaks at 0.36 eV. Of that relaxation, 0.06 eV is the correction for the cell's size, mostly for the ions' polarisation beyond it. The motion and its forces are only those within the cell. By the forces that set off that motion, the phonons' mean energy is 12 meV, and so the Huang–Rhys factor is 34. That makes the band 0.17 eV wide at half its height in the cold, and 0.35 eV at 300 K. The two states' parabolas cross 0.08 eV up, which is the classical barrier to capture without light. Any error in HSE06's gap passes into these energies. Stiff modes rule the phonons' mean energy, so the Huang–Rhys factor is a lower bound. In our tests in GaN, this method's emission peaks were 0.15 to 0.9 eV too low.", "That near the valence-band top, and at so high a charge, (+2/+1) may not lie in the gap at all, given the error of the correction for the cell's size. That near the conduction-band bottom, and at so high a charge, (0/−2) may not lie in the gap at all, given the error of the correction for the cell's size.", "The level (+2/+1) lies inside r²SCAN's own valence band, and would leave the gap if it moved with that edge to HSE06's. The level (0/−2) lies inside r²SCAN's own conduction band, and would leave the gap if it moved with that edge to HSE06's. The charge +1 is stable by only 0.06 eV, which is within this method's error, so it may not be stable at all. Places off the site weren't searched at a charge of +4, and so small an ion may lie lower at one. Only the nearest neighbours are listed, so longer bonds may be left out."]}, "run_times": {"this_property": ["Our DFT code, r²SCAN single point, 2 runs (8 atoms): 8 s (32 k-points) and 12 s (128 k-points) on 4 vCPUs (AMD EPYC).", "Our DFT code, r²SCAN single point with band energies, 3 runs (8 atoms): from 11 s (100 k-points, bands at 3 k-points) to 29 s (100 k-points, bands at 63 k-points) on 4 vCPUs (AMD EPYC), summing to 52 s.", "Our DFT code, HSE06 single point (8 atoms, 50 k-points): 45 s on 16 vCPUs (AMD EPYC).", "Our DFT code, r²SCAN DFPT Γ-point phonons, permittivity and Born charges with their ground state (8 atoms, 128 k-points, further k-points of its own for the field's response): 83 s on 16 vCPUs (AMD EPYC).", "pydefect, finite-size charge corrections, 27 runs: 2 to 3 s each on 4 vCPUs, summing to 57 s.", "Its runs, timed or not, include those on the perfect crystal, and any on an element, but not those behind its hull of competing phases."]}}